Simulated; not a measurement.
{"formula": "TbRhGe2", "space_group": "Immm", "property": "Bader charges", "method": {"name": "r²SCAN, with Bader's analysis of the density", "program": "our DFT code", "known_error": "In our tests on ten compounds of lanthanides with 4f in the core, our DFT code's charge on the lanthanide was 0.03 to 0.08 e higher than VASP's, and no other element's differed by more."}, "notes": ["Sites are numbered by element in the order of the structure's list, and are given only where an element's atoms differ by 0.05 e or more.", "A Bader charge is not an oxidation state: in a salt it's usually smaller, and in an alloy it also counts how the atoms share the space.", "Our own script averages the atoms' charges, and gives any maximum of the density on a bond between two like atoms of a non-metal or metalloid to those atoms.", "Electrons between the atoms, as in an electride, count as an atom's unless the density has a maximum there.", "The remaining notes are on the crystal's structure and ground state.", "Tb is calculated as trivalent, with its 4f electrons held in the core, so their moment and levels are left out. Its PAW file is pslibrary's, regenerated with an added f projector that was set by agreement with VASP."], "caution": "The crystal's structure or ground state is in some doubt; see the notes after the results.", "structure": {"cell": {"a": 4.278, "b": 8.862, "c": 15.896}, "sites": [["Tb", "4g", 0, 0.2362, 0], ["Tb", "4i", 0, 0, 0.2063], ["Rh", "8l", 0, 0.2479, 0.3535], ["Ge", "4i", 0, 0, 0.4213], ["Ge", "4j", 0.5, 0, 0.0774], ["Ge", "8l", 0, 0.3461, 0.198]], "relaxed_in": "r²SCAN", "starting_structure": "a calculated one from the Open Quantum Materials Database"}, "values": {"mean_charges_e": {"Tb": 1.62, "Rh": -1.01, "Ge": -0.3}, "charges_of_unlike_sites_e": {"Tb1": 1.67, "Tb2": 1.56, "Ge1": -0.2, "Ge2": -0.75, "Ge3": -0.13}, "mean_basin_volumes_Å3": {"Tb": 17.0, "Rh": 19.9, "Ge": 19.2}}, "ground_state": {"method": "r²SCAN", "program": "our DFT code", "energy_above_hull_meV_per_atom": 0, "magnetic_order_without_4f_moments": "none"}, "notes_on_the_results": {"notes": ["The remaining notes are on the crystal's structure and ground state.", "Learned potentials relaxed some other structures of this formula and put them higher, and DFT didn't calculate them, so one may still be lower."]}, "run_times": {"this_property": ["Our DFT code, r²SCAN single point with Bader charges (16 atoms, 288 k-points): 21 s on 16 vCPUs (AMD EPYC)."]}}